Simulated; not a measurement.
{"formula": "Hf2Ru12P7", "space_group": "P-6", "property": "relaxed structure and formation energy", "method": {"name": "r²SCAN", "program": "dft", "known_error": "On compounds other than oxides and halides in our tests, it missed measured formation enthalpies by 0.06 eV per atom and volumes by 1.6% on average. Its competing phases and elements may have used any of our builds. Put on one zero, their energies agreed within 0.13 meV per atom in nine of ten, but about one magnetic run in fifty ended in another state."}, "notes": ["A learned potential took the relaxation's first steps, and DFT finished it. No distortion of lower symmetry was looked for, except any that an order of spins or orbitals brings, so the crystal may be unstable against one.", "The values with spin–orbit coupling rest on a further run, with no atom moved. All the others leave it out.", "The hull is built from a list of measured and predicted phases of these elements, in the same method. Most of those were relaxed by a learned potential and then loosely by DFT, which in a few left the potential's cell as it was.", "In our tests the cohesive energies of 22 transition metals missed by 0.4 eV per atom on average, and a compound carries its elements' errors in proportion.", "The states at the Fermi level are averaged over about 0.1 eV.", "A label such as Hf1 counts that element's sites, in the structure's order.", "The formation energy is relative to hcp Hf, hcp Ru and black P (measured enthalpies usually start from red P or else from white P, which lies higher).", "Our list of phases has no other structure of this formula, so none was compared."], "values": {"formation_energy_eV_per_atom": -0.758, "energy_above_hull_meV_per_atom": 0, "cohesive_energy_eV_per_atom": 6.09, "band_gap_eV": 0.0, "states_at_fermi_level_per_eV_per_atom": 0.13, "unenhanced_sommerfeld_coefficient_mJ_per_K2_per_mol_of_atoms": 0.3, "density_g_per_cm3": 10.27, "volume_Å3_per_atom": 13.76, "magnetic_order": "none", "formation_energy_with_spin_orbit_eV_per_atom": -0.754, "band_gap_with_spin_orbit_eV": 0.0, "states_at_fermi_level_with_spin_orbit_per_eV_per_atom": 0.13, "dimensions_of_bonding": 3, "is_polar": false, "nearest_neighbours_Å": {"Ru–P": 2.22, "Hf–P": 2.89}, "neighbours": {"Hf1": "6 P at 2.95 Å and 12 Ru (6 at 3.04, 3 at 3.16 and 3 at 3.40 Å) [HfP₆ trigonal prism]", "Hf2": "6 P at 2.89 Å and 9 Ru (6 at 3.01 and 3 at 3.23 Å) [HfP₆ trigonal prism]", "Ru1": "4 P (1 at 2.22, 1 at 2.24 and 2 at 2.53 Å, the nearest two 113° apart), 5 Ru (1 at 2.68, 2 at 2.77 and 2 at 2.86 Å) and 3 Hf (2 at 3.01 and 1 at 3.40 Å) [RuP₄ tetrahedron, uneven bonds, angles 99 to 115°]", "Ru2": "4 P (1 at 2.22, 1 at 2.29 and 2 at 2.41 Å), 7 Ru at 2.68 to 2.81 Å and 1 Hf at 3.16 Å [RuP₄ tetrahedron, angles 102 to 113°]", "Ru3": "4 P (1 at 2.25, 1 at 2.33 and 2 at 2.45 Å), 5 Ru (2 at 2.72, 2 at 2.77 and 1 at 2.89 Å) and 3 Hf (2 at 3.04 and 1 at 3.23 Å) [RuP₄ tetrahedron, angles 104 to 115°]", "Ru4": "5 P (1 at 2.34, 2 at 2.60 and 2 at 2.76 Å) and 9 Ru at 2.79 to 3.01 Å", "P1": "9 Ru (3 at 2.22 and 6 at 2.60 Å)", "P2": "7 Ru (5 at 2.22 to 2.45 and 2 at 2.76 Å) and 2 Hf at 2.89 Å", "P3": "7 Ru at 2.25 to 2.53 Å and 2 Hf at 2.95 Å"}, "shortest_distances_of_other_pairs_Å": {"Hf–Hf": 3.86}, "lowest_mixture_of_other_formulas": [{"formula": "Ru3P2", "space_group": "P-3m1", "share_of_atoms": 0.595, "formation_energy_eV_per_atom": -0.557, "structure_is_from": "Alexandria"}, {"formula": "HfRuP", "space_group": "Pnma", "share_of_atoms": 0.286, "formation_energy_eV_per_atom": -1.158, "structure_is_by_analogy": true}, {"formula": "Ru", "share_of_atoms": 0.119}], "energy_above_that_mixture_meV_per_atom": -96}, "structure": {"cell": {"a": 9.293, "c": 3.864}, "sites": [["Hf", "1a", 0, 0, 0], ["Hf", "1d", "1/3", "2/3", 0.5], ["Ru", "3j", 0.1003, 0.4053, 0], ["Ru", "3j", 0.392, 0.2218, 0], ["Ru", "3k", 0.0576, 0.7817, 0.5], ["Ru", "3k", 0.5404, 0.1183, 0.5], ["P", "1e", "2/3", "1/3", 0], ["P", "3j", 0.0899, 0.639, 0], ["P", "3k", 0.2615, 0.0501, 0.5]], "relaxed_in": "r²SCAN", "before_relaxation": {"source": "a calculated one from the Alexandria database", "space_group": "P-6", "cell": {"a": 9.36, "c": 3.886}, "sites": [["Hf", "1a", 0, 0, 0], ["Hf", "1d", "1/3", "2/3", 0.5], ["Ru", "3j", 0.1007, 0.4053, 0], ["Ru", "3j", 0.3919, 0.2216, 0], ["Ru", "3k", 0.0575, 0.7824, 0.5], ["Ru", "3k", 0.5402, 0.1172, 0.5], ["P", "1e", "2/3", "1/3", 0], ["P", "3j", 0.0897, 0.6388, 0], ["P", "3k", 0.2618, 0.0502, 0.5]]}}, "notes_on_the_results": {"notes": ["Through its 6 P, each Hf shares faces with 2 Hf, edges with 12 Ru, and corners with 18 Ru. Through their 4 P, Ru1 and Ru3 each share edges with 3 Hf and 5 Ru, and corners with 2 Hf and 14 Ru (Ru–P–Ru 99 to 144°). Through its 4 P, Ru2 shares edges with 1 Hf and 7 Ru, and corners with 4 Hf and 12 Ru (Ru–P–Ru 106 to 144°). Through its 5 P, Ru4 shares edges with 1 Hf and 11 Ru, and corners with 4 Hf and 12 Ru (Ru–P–Ru 115 to 141°).", "The relaxed crystal is itself among the listed phases, one from Alexandria.", "No lower state came from starting with parallel or opposed spins."]}, "run_times": {"relaxation_and_ground_state": ["The learned potential PET-MAD, first guess at the structure, which DFT may not use (21 atoms): 14 s on 4 vCPUs (AMD EPYC).", "r²SCAN single point, 3 runs (21 atoms): from 32 s (144 k-points, light settings) to 69 s (54 k-points, spin-polarised) on 4 vCPUs (Intel Xeon), summing to 2.4 min.", "r²SCAN single point, 9 runs: from 13 s (21 atoms, 144 k-points, spin-polarised, light settings) to 3.0 min (42 atoms, 72 k-points, spin-polarised, light settings) on 16 vCPUs, summing to 11 min.", "r²SCAN relaxation (21 atoms, 160 k-points, 7 steps): 35 s on 16 vCPUs (Intel Xeon).", "r²SCAN single point with band energies (21 atoms, 250 k-points, bands at 113 k-points): 67 s on 16 vCPUs (Intel Xeon).", "r²SCAN single point with density of states (21 atoms, 128 k-points, 1,024-point k-mesh for the density of states): 19 s on 16 vCPUs (AMD EPYC).", "r²SCAN+SOC single point with density of states (21 atoms, 128 k-points, 1,024-point k-mesh for the density of states): 2.9 min on 16 vCPUs (Intel Xeon).", "Together these used 4.4 vCPU-hours."]}}